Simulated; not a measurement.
{"title": "Later ligand exchange, on amorphous SiO₂ with 4.1 OH per nm²: first Si₂Cl₆ binds at O–H and loses Cl as HCl; and in this step the grafted group loses Cl as HCl to another O–H", "sort": "later ligand exchange", "process": "Steps of this sort occur in a precursor's half-cycle of atomic layer deposition. These molecules and this surface are one of many combinations that were calculated for comparison, and need not be a working process.", "equation": "O–H* + O–Si(SiCl₃)Cl₂* → (O)₂Si(SiCl₃)Cl* + HCl", "notation": "A star marks what is bound to the surface. The atoms before a grafted atom count the surface's hydrogens that its ligands have taken, and it may be bonded to more. SiCl₃ is trichlorosilyl.", "surface": "amorphous SiO₂ with 4.1 OH per nm², carrying the product of O–H* + Si₂Cl₆ → O–Si(SiCl₃)Cl₂* + HCl. Its Si atom is bonded to one O of the face's own", "molecules": ["Si₂Cl₆, hexachlorodisilane (HCDS)", "HCl, hydrogen chloride"], "series": [{"series": "on several surfaces: first Si₂Cl₆ binds at X–H and loses Cl as HCl; and in this step the grafted group loses Cl as HCl to another X–H", "what_changes": "the surface", "here": "amorphous SiO₂ with 4.1 OH per nm²"}, {"series": "on amorphous SiO₂ with 4.1 OH per nm²: first a precursor of Si binds at O–H and loses Cl as HCl; and in this step the grafted group loses Cl as HCl to another O–H", "what_changes": "the rest of the precursor", "here": "Si₂Cl₆"}, {"series": "on amorphous SiO₂ with 4.1 OH per nm²: Si₂Cl₆ loses one Cl after another, the first as it arrives from the gas", "what_changes": "the number of ligands already lost", "here": 1}], "method": {"slab": "The slab was cut from a glass that the learned potential PET-MAD-S 1.6 quenched from the melt, and that r²SCAN+rVV10 relaxed to zero stress. Its lower part is held, and the cut bonds there are capped with H or OH. That potential chose which silanols to condense, and annealed the top, and r²SCAN+rVV10 then chose among several forms. This is one patch of 1.5 nm² of one glass, whose sites differ from each other and from other patches'. It has strained small rings, and hollows about 5 Å deep. The first exchange was kept to silanols with another Si's within 3.2 Å, so that a second is in reach. For this record DFT relaxed all but the 34 held atoms of the slab's 107 (Si₃₁H₁₁O₆₀Cl₅), in a periodic cell of 12.05 by 12.04 Å at 91° (1.45 nm²) that is 27.5 Å high.", "dft": "Plane-wave PAW DFT in our DFT code, with a cutoff of 540 eV (around which the plane waves fade out), the Γ point alone, Gaussian smearing of 0.01 eV and a dipole correction. Each gas is one molecule in a box, at the same cutoff. Structures were converged on r²SCAN+rVV10's own forces, to 0.03 eV/Å unless a doubt says otherwise, by our optimiser, in which a learned potential only chooses the next point. Each energy is then a single point with a search for lower electronic states, magnetic ones included. The values in HSE06-D3(BJ), rev-vdW-DF2, RPBE and ωB97M-V are such single points on r²SCAN+rVV10's structures, and not those methods' own minima or saddles. RPBE has no dispersion term, so can put a state that dispersion binds, as it does a large adsorbed molecule, far too high.", "search": "Paths were searched with the potential PET-MAD (PET-MAD-S 1.6, learned from r²SCAN without spin), with D3(BJ) added. From 2 choices of reacting atoms it relaxed 224 poses with the bonds half made, tried to climb from 32 of them to saddles, and drove the bonds from 20 other starts, and found 49 paths, repeats included. A second learned potential made 166 further searches for saddles. 5 of the lowest paths were then tried in DFT. The record gives one that runs downhill from the gas if there is one, and otherwise the lowest, preferring those without side reactions. Each saddle has a negative curvature in DFT, and was followed down on both sides. A lower path, or another reaction altogether, may exist.", "clusters": "A value “on a cluster” is the slab's in ωB97M-V, plus the named method's less ωB97M-V's on H8Cl2O2Si3, which is cut from each structure around the reacting atoms, with H on its 7 cut bonds. A gas is its own cluster. Those runs are our DFT code's, all-electron and scalar-relativistic, with the functionals in x2c-TZVPPall with added diffuse functions, and with no counterpoise correction. CCSD(T) is on restricted Hartree–Fock orbitals, with a frozen core and frozen natural orbitals, in x2c-TZVPPall, and MP2 adds the step to x2c-QZVPPall with diffuse functions, without extrapolating. Whatever the cluster leaves out, such as most of a molecule's binding by dispersion, stays the hybrid's. As a test of the cut, the change from r²SCAN+rVV10 to ωB97M-V in the barrier differs by 0.00 eV between cluster and slab, or 0% of that value.", "zero_point_terms": "They are harmonic, from the vibrations of 8 atoms at and around the reacting bonds, with all the others held. Each is for r²SCAN+rVV10's own states, and needn't suit a method whose value is between others.", "warnings": "The optimiser's points go through the program's interface for dynamics, which can warn of a trajectory's energy whenever the search jumps to an unrelated structure. A real change of electronic state at a given structure shows against its single point, and is then listed as a doubt."}, "known_errors": ["This sort of step missed our check against measurements. Against 4 measured apparent activation energies, of silanes with silica's OH and of water with Al–CH₃, with zero-point terms added, r²SCAN+rVV10 was off by 0.27 eV on average (31% of their mean size), and too low in 2. On the same structures the error was 0.26 eV (30%) in HSE06-D3(BJ), 0.28 eV (33%) in rev-vdW-DF2, 0.48 eV (56%) in RPBE. Of 5 differences over 0.3 eV between those cases, r²SCAN+rVV10 had the right sign in 3, and was off by 0.45 eV (55%) on average. One reference was measured in supercritical CO₂, and one is our slope through two measured rates. No barrier of a metal precursor, or on a nitride, was checked. As a rough test of energies, one molecule's ligand exchanges in r²SCAN+rVV10 released this share of a whole cycle's measured heat, which includes the film's condensation: 72% for Al₂O₃.", "In 97 random steps of this kind, searched with one potential, a second search with twice the tries found a path more than 0.1 eV lower, or one with no barrier, in 16, where barriers averaged 0.9 eV. Three slower ones hadn't ended, and neither search can find a mechanism that wasn't among its routes.", "On our structures, mostly of non-metals, VASP's single points repeated 133 of r²SCAN+rVV10's barriers to 0.008 eV on average (1% of their mean size), and 159 reaction energies to 0.012 eV (1%). A finer k-mesh moved such values by under 0.01 eV on average (under 1%), and by 0.17 eV at most.", "Energies are electronic ones, extrapolated to no smearing, with no zero-point, thermal or entropy terms and no spin–orbit coupling. They hold for this slab and coverage, and the slab's size wasn't varied for this case."], "doubts": ["Some of these results are doubtful; see the notes after them."], "reacting_bonds": {"site_and_mechanism": "at an OH bonded to one Si, with that group's own hydrogen", "bonds_to_form": ["H93–Cl106", "Si101–O92"], "bonds_to_break": ["O92–H93", "Si101–Cl106"]}, "outcome": "One saddle was found on the path.", "values": [{"quantity": "barrier", "definition": "The energy of the saddle less that of the surface before the step. The path itself starts 0.19 eV above the latter, and no barrier between those two was calculated.", "eV": {"r²SCAN+rVV10": 1.64, "CCSD(T) on a cluster": 1.78, "HSE06-D3(BJ)": 1.8, "rev-vdW-DF2": 1.6, "RPBE": 1.63, "ωB97M-V": 1.68}, "agreement": "The slab's 4 methods with dispersion span 0.20 eV, or 12% of r²SCAN+rVV10's value.", "zero_point_term_to_add_eV": {"r²SCAN+rVV10": -0.02}}, {"quantity": "reverse barrier", "definition": "The energy of the saddle less that of the path's end.", "eV": {"r²SCAN+rVV10": 0.89, "CCSD(T) on a cluster": 1.08, "HSE06-D3(BJ)": 0.97, "rev-vdW-DF2": 0.93, "RPBE": 1.31, "ωB97M-V": 0.94}, "agreement": "The slab's 4 methods with dispersion span 0.08 eV, or 9% of r²SCAN+rVV10's value.", "zero_point_term_to_add_eV": {"r²SCAN+rVV10": 0.07}}, {"quantity": "reaction energy", "definition": "The energy of the products apart less that of the surface before the step. It's negative where the step releases energy. The surface after was relaxed from this path's end, and may not be in its lowest form.", "eV": {"r²SCAN+rVV10": 1.05, "CCSD(T) on a cluster": 0.97, "HSE06-D3(BJ)": 1.13, "rev-vdW-DF2": 0.94, "RPBE": 0.34, "ωB97M-V": 1.01}, "agreement": "The slab's 4 methods with dispersion agree on the sign, and span 0.19 eV, or 18% of r²SCAN+rVV10's value. RPBE, without dispersion, has the same sign as r²SCAN+rVV10.", "zero_point_term_to_add_eV": {"r²SCAN+rVV10": -0.13}}, {"quantity": "reaction energy to the lowest product found", "definition": "The same equation's energy, to the lowest product of a separate search over sites and conformers, which a learned potential proposed and DFT relaxed. No path to that product was calculated. This case's series take this value. Its route or site, before it relaxed: at an OH bonded to one Si, with that group's own hydrogen. In it O92 is bonded to Si71 and Si101; Si101 is bonded to O100, O92, Cl106 and Si103. It's the lower of the two in r²SCAN+rVV10, but in RPBE the product of the plain reaction energy lies lower.", "eV": {"r²SCAN+rVV10": 0.93, "HSE06-D3(BJ)": 0.97, "rev-vdW-DF2": 0.8, "RPBE": 0.38, "ωB97M-V": 0.87}, "agreement": "The slab's 4 methods with dispersion agree on the sign, and span 0.17 eV, or 18% of r²SCAN+rVV10's value. RPBE, without dispersion, has the same sign as r²SCAN+rVV10."}, {"quantity": "reaction energy before anything leaves", "definition": "The energy of the path's end less that of the surface before the step.", "eV": {"r²SCAN+rVV10": 0.75, "CCSD(T) on a cluster": 0.7, "HSE06-D3(BJ)": 0.83, "rev-vdW-DF2": 0.67, "RPBE": 0.32, "ωB97M-V": 0.73}, "agreement": "The slab's 4 methods with dispersion agree on the sign, and span 0.16 eV, or 21% of r²SCAN+rVV10's value. RPBE, without dispersion, has the same sign as r²SCAN+rVV10.", "zero_point_term_to_add_eV": {"r²SCAN+rVV10": -0.09}}, {"quantity": "desorption energy of what leaves", "definition": "The energy of the products apart less that of the path's end. It includes the surface's relaxation afterwards, and no barrier to it was searched for.", "eV": {"r²SCAN+rVV10": 0.3, "CCSD(T) on a cluster": 0.27, "HSE06-D3(BJ)": 0.31, "rev-vdW-DF2": 0.27, "RPBE": 0.03, "ωB97M-V": 0.27}, "agreement": "The slab's 4 methods with dispersion agree on the sign, and span 0.04 eV, or 13% of r²SCAN+rVV10's value.", "zero_point_term_to_add_eV": {"r²SCAN+rVV10": -0.04}}], "rate_constants": {"about": "log₁₀ of rates in s⁻¹ over one saddle at one site, by harmonic transition-state theory. Each takes its method's energies, and r²SCAN+rVV10's quantum vibrations of the atoms that the zero-point terms cover, with those under 50 cm⁻¹ raised to that. The spread is that of the methods with dispersion. It isn't the whole error, since tunnelling, other paths, anharmonic motion and the other atoms' entropy are left out. None is given where a barrier is too low for the theory, or from a molecule that the method binds by under 3kT. They haven't been checked against measurements, and aren't rates of growth or etching.", "tables": [{"of": "From the surface before the step over the saddle.", "rates": [{"celsius": 100, "log10_per_second": {"r²SCAN+rVV10": -9.9, "CCSD(T) on a cluster": -11.8, "HSE06-D3(BJ)": -12.1, "rev-vdW-DF2": -9.4, "RPBE": -9.8, "ωB97M-V": -10.5}, "spread_in_decades": 2.7}, {"celsius": 200, "log10_per_second": {"r²SCAN+rVV10": -5.4, "CCSD(T) on a cluster": -6.8, "HSE06-D3(BJ)": -7.1, "rev-vdW-DF2": -4.9, "RPBE": -5.3, "ωB97M-V": -5.8}, "spread_in_decades": 2.2}, {"celsius": 300, "log10_per_second": {"r²SCAN+rVV10": -2.4, "CCSD(T) on a cluster": -3.6, "HSE06-D3(BJ)": -3.8, "rev-vdW-DF2": -2.0, "RPBE": -2.3, "ωB97M-V": -2.7}, "spread_in_decades": 1.8}, {"celsius": 400, "log10_per_second": {"r²SCAN+rVV10": -0.3, "CCSD(T) on a cluster": -1.4, "HSE06-D3(BJ)": -1.5, "rev-vdW-DF2": 0.0, "RPBE": -0.2, "ωB97M-V": -0.6}, "spread_in_decades": 1.5}]}, {"of": "Backwards from the path's end over the saddle. The molecule can desorb instead, so this doesn't rank gases by how readily they react.", "rates": [{"celsius": 100, "log10_per_second": {"r²SCAN+rVV10": -1.5, "CCSD(T) on a cluster": -4.1, "HSE06-D3(BJ)": -2.6, "rev-vdW-DF2": -2.1, "RPBE": null, "ωB97M-V": -2.3}, "spread_in_decades": 2.6}, {"celsius": 200, "log10_per_second": {"r²SCAN+rVV10": 1.1, "CCSD(T) on a cluster": -0.9, "HSE06-D3(BJ)": 0.3, "rev-vdW-DF2": 0.7, "RPBE": null, "ωB97M-V": 0.5}, "spread_in_decades": 2.0}, {"celsius": 300, "log10_per_second": {"r²SCAN+rVV10": 2.8, "CCSD(T) on a cluster": 1.1, "HSE06-D3(BJ)": 2.1, "rev-vdW-DF2": 2.5, "RPBE": null, "ωB97M-V": 2.3}, "spread_in_decades": 1.7}, {"celsius": 400, "log10_per_second": {"r²SCAN+rVV10": 4.0, "CCSD(T) on a cluster": 2.6, "HSE06-D3(BJ)": 3.4, "rev-vdW-DF2": 3.7, "RPBE": null, "ωB97M-V": 3.6}, "spread_in_decades": 1.4}]}]}, "states": {"about": "All of these are r²SCAN+rVV10's, unless a key names another method. An atom's number is its place in the cell, and a bonded neighbour is any atom within about 1.3 times the sum of the covalent radii, which at a saddle can be a mere contact. Energies count from the surface before the step, with any arriving gas far away. An imaginary wavenumber is from DFT's curvature along a direction that the optimiser's model gave, so its size is a lower limit. Stiff vibrations are the harmonic ones above 1300 cm⁻¹, of the atoms around the reacting bonds alone. Bader's charges are left out where their basins were doubtful, and on a slab with covalent bonds between like atoms, where their signs can mislead. Löwdin's are on another scale, and are too positive by the electrons that their orbitals miss, as their mean shows. A slab's gap and edges are those of the whole thin slab at its k-points, surface states and underside included, so they aren't the material's own. Where a molecule has no bound empty level, its LUMO is a state of its box. The dipole is the whole cell's, and is positive where its positive end is on top.", "in_order": [{"state": "the surface before the step", "is": "a minimum", "energy_eV": 0.0, "lengths_Å": {"H93–Cl106": 5.55, "Si101–O92": 4.52, "O92–H93": 0.96, "Si101–Cl106": 2.03}, "stiff_vibrations_per_cm": [3821], "bonded_neighbours_Å": {"O92": "H93 0.96, Si71 1.61", "H93": "O92 0.96", "Si101": "O100 1.61, Cl106 2.03, Cl107 2.05, Si103 2.34", "Cl106": "Si101 2.03"}, "bader_charges_e": {"O92": -1.45, "H93": 0.62, "Si101": 2.42, "Cl106": -0.76}, "loewdin_charges_e": {"O92": -0.76, "H93": 0.42, "Si101": 1.11, "Cl106": -0.2, "mean of all atoms": 0.07}, "gap_eV": {"r²SCAN+rVV10": 5.88, "HSE06-D3(BJ)": 6.69}, "band_edges_from_the_vacuum_eV": {"r²SCAN+rVV10": {"highest_filled": -8.04, "lowest_empty": -2.16}, "HSE06-D3(BJ)": {"highest_filled": -8.58, "lowest_empty": -1.89}}, "dipole_e_Å": -0.52}, {"state": "the path's start", "is": "a minimum", "energy_eV": 0.19, "lengths_Å": {"H93–Cl106": 2.47, "Si101–O92": 4.02, "O92–H93": 0.96, "Si101–Cl106": 2.06}}, {"state": "the saddle", "is": "a saddle", "energy_eV": 1.64, "lengths_Å": {"H93–Cl106": 1.9, "Si101–O92": 1.88, "O92–H93": 1.02, "Si101–Cl106": 2.56}, "angles_deg": {"O92–H93–Cl106": 132, "Si101–Cl106–H93": 57, "H93–O92–Si101": 95, "Cl106–Si101–O92": 73}, "imaginary_wavenumber_per_cm": 93, "stiff_vibrations_per_cm": [2796], "bonded_neighbours_Å": {"O92": "H93 1.02, Si71 1.72, Si101 1.88", "H93": "O92 1.02", "Si101": "O100 1.62, O92 1.88, Cl107 2.08, Cl106 2.56, Si103 2.34", "Cl106": "Si101 2.56"}, "bader_charges_e": {"O92": -1.54, "H93": 0.63, "Si101": 2.28, "Cl106": -0.69}, "loewdin_charges_e": {"O92": -0.68, "H93": 0.39, "Si101": 1.18, "Cl106": -0.42, "mean of all atoms": 0.07}, "gap_eV": {"r²SCAN+rVV10": 5.24, "HSE06-D3(BJ)": 5.98}, "dipole_e_Å": -0.84}, {"state": "the path's end", "is": "a minimum", "energy_eV": 0.75, "lengths_Å": {"H93–Cl106": 1.29, "Si101–O92": 1.64, "O92–H93": 3.82, "Si101–Cl106": 5.33}, "stiff_vibrations_per_cm": [2810], "bonded_neighbours_Å": {"O92": "Si71 1.64, Si101 1.64", "H93": "Cl106 1.29", "Si101": "O100 1.63, O92 1.64, Cl107 2.04, Si103 2.33", "Cl106": "H93 1.29"}, "loewdin_charges_e": {"O92": -0.82, "H93": 0.26, "Si101": 1.31, "Cl106": -0.17, "mean of all atoms": 0.07}, "gap_eV": {"r²SCAN+rVV10": 5.89, "HSE06-D3(BJ)": 6.71}, "dipole_e_Å": -0.36}, {"state": "the surface after the step", "is": "a minimum", "lengths_Å": {"Si101–O92": 1.64}, "bonded_neighbours_Å": {"O92": "Si71 1.63, Si101 1.64", "Si101": "O100 1.63, O92 1.64, Cl107 2.04, Si103 2.32"}, "loewdin_charges_e": {"O92": -0.82, "Si101": 1.31, "mean of all atoms": 0.07}, "gap_eV": {"r²SCAN+rVV10": 5.79, "HSE06-D3(BJ)": 6.6}, "band_edges_from_the_vacuum_eV": {"r²SCAN+rVV10": {"highest_filled": -7.8, "lowest_empty": -2.01}, "HSE06-D3(BJ)": {"highest_filled": -8.38, "lowest_empty": -1.78}}, "dipole_e_Å": -0.47}, {"state": "the leaving gas", "is": "a molecule of HCl", "lengths_Å": {"H93–Cl106": 1.28}, "stiff_vibrations_per_cm": [2973], "bonded_neighbours_Å": {"H93": "Cl106 1.28", "Cl106": "H93 1.28"}, "bader_charges_e": {"H93": 0.29, "Cl106": -0.29}, "loewdin_charges_e": {"H93": 0.28, "Cl106": -0.19, "mean of all atoms": 0.05}, "homo_lumo_gap_eV": {"r²SCAN+rVV10": 7.77, "HSE06-D3(BJ)": 8.29}}]}, "structures": {"about": "Positions in Å of the reacting groups and the atoms that hold them, with the vacuum along +z. The slab is periodic in its plane, so two bonded atoms may be printed a cell apart. The minima and saddles are r²SCAN+rVV10's.", "the path's start": "Si71 10.27 0.74 14.50; O92 11.21 0.76 15.81; H93 11.26 1.54 16.37; O100 12.21 4.99 15.56; Si101 13.19 4.19 16.54; Si103 14.74 5.55 17.60; Cl106 12.02 3.27 17.97; Cl107 14.18 2.74 15.52", "the saddle": "Si71 10.25 0.99 14.49; O92 11.03 1.67 15.87; H93 10.33 1.90 16.58; O100 11.96 4.63 15.52; Si101 12.11 3.17 16.21; Si103 13.01 3.09 18.37; Cl106 9.91 3.51 17.49; Cl107 13.64 2.32 15.09", "the path's end": "Si71 10.33 1.07 14.54; O92 11.19 1.78 15.72; H93 8.99 1.29 18.80; O100 11.91 4.53 15.40; Si101 12.09 3.09 16.14; Si103 11.51 3.47 18.36; Cl106 7.78 0.98 18.47; Cl107 14.04 2.54 15.92"}, "notes_on_the_results": {"doubts": ["The step draws O100 and O92, which are to hold Si101, from 4.4 to 2.8 Å apart. Its energies include any strain of that, and may be far lower at a closer pair."]}, "run_times": ["search for the lowest product with the learned potential PET-MAD and D3(BJ), 2 runs (107 to 109 atoms): 444 to 828 s each on 16 vCPUs (AMD EPYC).", "first guesses at the step's saddles with the learned potential PET-MAD and D3(BJ), 2 runs (107 to 109 atoms): 546 to 619 s each on 16 vCPUs (AMD EPYC, Intel Xeon).", "relaxations with a learned potential, and not DFT, 2 runs (105 to 107 atoms): 9 to 55 s each on one shared H100.", "checks of the proposed structures with the learned potential PET-MAD and D3(BJ), 3 runs (107 to 109 atoms): 30 to 130 s each on 8 vCPUs (AMD EPYC, Intel Xeon).", "r²SCAN+rVV10 relaxation in our DFT code, with the learned potential PET-MAD choosing the steps, 11 runs (101 to 107 atoms): 46 to 140 s each on 16 vCPUs (AMD EPYC).", "r²SCAN+rVV10 single point in our DFT code, with a search for lower electronic states, 14 runs (101 to 107 atoms): 40 to 77 s each on 16 vCPUs (AMD EPYC, Intel Xeon).", "r²SCAN+rVV10 relaxation of a molecule in our DFT code, with the learned potential PET-MAD choosing the steps, 2 runs (2 to 8 atoms): 18 to 26 s each on 8 vCPUs (AMD EPYC).", "r²SCAN+rVV10 single point of a molecule in our DFT code, with a search for lower electronic states, 2 runs (2 to 8 atoms): 24 to 25 s each on 8 vCPUs (AMD EPYC).", "search for the step's paths with the learned potential PET-MAD and D3(BJ) (107 atoms): 4,701 s on 16 vCPUs (AMD EPYC).", "searches for saddles and their ends with a learned potential, and not DFT, 3 runs (107 atoms): 47 to 120 s each on one shared H100.", "turning groups about their bonds, with no energies: 2 s on 4 vCPUs (AMD EPYC).", "r²SCAN+rVV10 search for saddles and their ends in our DFT code, with the learned potential PET-MAD choosing the steps (107 atoms): 873 s on 16 vCPUs (AMD EPYC).", "rev-vdW-DF2 single point in our DFT code, with a search for lower electronic states, 2 runs (105 to 107 atoms): 45 s each on 16 vCPUs (AMD EPYC).", "RPBE single point in our DFT code, with a search for lower electronic states, 2 runs (105 to 107 atoms): 32 s each on 16 vCPUs (AMD EPYC).", "HSE06-D3(BJ) single point in our DFT code, with a search for lower electronic states, 2 runs (105 to 107 atoms): 13 s each on one H200.", "ωB97M-V single point in our DFT code, with a search for lower electronic states, 2 runs (105 to 107 atoms): 23 to 29 s each on one H200.", "rev-vdW-DF2 single point of a molecule in our DFT code, with a search for lower electronic states (2 atoms): 20 s on 8 vCPUs (AMD EPYC).", "RPBE single point of a molecule in our DFT code, with a search for lower electronic states (2 atoms): 10 s on 8 vCPUs (AMD EPYC).", "HSE06-D3(BJ) single point of a molecule in our DFT code, with a search for lower electronic states (2 atoms): 18 s on 8 vCPUs (AMD EPYC).", "ωB97M-V single point of a molecule in our DFT code, with a search for lower electronic states (2 atoms): 41 s on 8 vCPUs (AMD EPYC).", "rev-vdW-DF2 single points on 3 structures in our DFT code, with a search for lower electronic states (107 atoms): 160 s on 16 vCPUs (AMD EPYC).", "RPBE single points on 3 structures in our DFT code, with a search for lower electronic states (107 atoms): 90 s on 16 vCPUs (AMD EPYC).", "HSE06-D3(BJ) single points on 3 structures in our DFT code, with a search for lower electronic states (107 atoms): 34 s on one H200.", "ωB97M-V single points on 3 structures in our DFT code, with a search for lower electronic states (107 atoms): 81 s on one H200.", "r²SCAN+rVV10 force constants by finite differences in our DFT code, 4 runs (105 to 107 atoms): 367 to 468 s each on 16 vCPUs (AMD EPYC).", "r²SCAN+rVV10 force constants by finite differences in our DFT code (2 atoms): 40 s on 8 vCPUs (AMD EPYC).", "single points of a molecule or a capped cluster in HSE06-D3(BJ), ωB97M-V, r²SCAN+rVV10, in a triple-zeta basis, in our DFT code, 5 runs (2 to 15 atoms): 7 to 17 s each on 8 vCPUs (AMD EPYC).", "CCSD(T) of a molecule or a capped cluster in a triple-zeta basis, with MP2 in a quadruple-zeta one, in our DFT code, 4 runs (13 to 15 atoms): 36 to 87 s each on 16 vCPUs (AMD EPYC, Intel Xeon).", "CCSD(T) of a molecule or a capped cluster in a triple-zeta basis, with MP2 in a quadruple-zeta one, in our DFT code (2 atoms): 5 s on 8 vCPUs (AMD EPYC)."]}